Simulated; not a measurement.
{"formula": "C12H20BPSi", "space_group": "P2_1", "property": "relaxed structure and formation energy", "method": {"name": "r²SCAN+rVV10", "program": "dft", "known_error": "On molecular and organic crystals with hydrogen in our tests, none with a Hubbard U, it put 14 formation energies 0.1 eV per atom below their measured enthalpies, and made volumes 5% too small, on average. Its competing phases and elements may have used any of our builds. Put on one zero, their energies agreed within 0.13 meV per atom in nine of ten, but about one magnetic run in fifty ended in another state."}, "notes": ["The hull is built from a list of measured and predicted phases of these elements, in the same method. Most of those were relaxed by a learned potential and then loosely by DFT, which in a few left the potential's cell as it was.", "The formation energy leaves out zero-point energy, which matters with so much hydrogen.", "The cohesive energy is relative to free atoms, and not to free molecules.", "An organic compound can lie far above the hull and still keep, since its bonds change only over high barriers.", "The groups are judged by their atoms' distances, and leave out bonds to metals.", "A label such as C1 counts that element's sites, in the structure's order.", "Our list of phases has no other structure of this formula, so none was compared.", "In a crystal of molecules, the gap in r²SCAN+rVV10 was typically 35 to 45% narrower than by G₀W₀ in our tests."], "values": {"formation_energy_eV_per_atom": -0.096, "energy_above_hull_meV_per_atom": 135, "cohesive_energy_eV_per_atom": 4.49, "band_gap_eV": 4.35, "gap_is_direct": true, "least_direct_gap_eV": 4.35, "density_g_per_cm3": 1.24, "volume_Å3_per_atom": 8.94, "magnetic_order": "none", "covalent_groups_of_non_metals_per_formula_unit": {"C12H20BPSi": 1}, "dimensions_of_bonding": 0, "is_polar": true, "nearest_neighbours_Å": {"C–H": 1.08, "B–H": 1.21, "C–C": 1.39, "C–P": 1.83, "Si–C": 1.86}, "neighbours": {"Si": "4 C (1 at 1.86, 2 at 1.88 and 1 at 1.89 Å) [SiC₄ tetrahedron, angles 103 to 115°]", "B": "3 H at 1.21 Å and 1 P at 1.91 Å", "C1, C4, C6, C11 and C12": "1 H at 1.08 to 1.09 Å and 2 C at 1.39 to 1.40 Å (C–C–C 119 to 121°)", "C2, C7 and C9": "2 H at 1.09 Å (106 to 107° apart), 1 C at 1.55 Å and 1 P at 1.83 Å (C–C–P 114 to 115°)", "C3, C8 and C10": "2 H at 1.09 to 1.10 Å (105 to 107° apart), 1 C at 1.55 Å and 1 Si at 1.88 to 1.89 Å (C–C–Si 110°)", "C5": "2 C at 1.40 Å (118° apart) and 1 Si at 1.86 Å", "P": "3 C at 1.83 Å and 1 B at 1.91 Å", "H1, H3, H4, H5, H7, H8, H9, H10, H11, H12, H14, H15, H16, H17, H18, H19 and H20": "1 C at 1.08 to 1.10 Å", "H2, H6 and H13": "1 B at 1.21 Å"}, "lowest_mixture_of_other_formulas": [{"formula": "CH4", "space_group": "I-43m", "share_of_atoms": 0.714, "formation_energy_eV_per_atom": -0.258, "structure_is_from": "the Materials Project"}, {"formula": "C", "share_of_atoms": 0.171}, {"formula": "BP", "space_group": "F-43m", "share_of_atoms": 0.057, "formation_energy_eV_per_atom": -0.495, "structure_is_from": "the Materials Project"}, {"formula": "SiC", "space_group": "P6_3mc", "share_of_atoms": 0.057, "formation_energy_eV_per_atom": -0.324, "structure_is_from": "the Materials Project"}], "energy_above_that_mixture_meV_per_atom": 135}, "structure": {"cell": {"a": 6.239, "b": 7.395, "c": 13.679, "beta": 97.56}, "sites": [["Si", "2a", 0.2116, 0.0017, 0.2065], ["B", "2a", 0.1797, 0.968, 0.5658], ["C", "2a", 0.0584, 0.9464, 0.0023], ["C", "2a", 0.0692, 0.4566, 0.6502], ["C", "2a", 0.0696, 0.5189, 0.7584], ["C", "2a", 0.0741, 0.9528, 0.9019], ["C", "2a", 0.2259, 0.0124, 0.0715], ["C", "2a", 0.2582, 0.0231, 0.8684], ["C", "2a", 0.3029, 0.1961, 0.3837], ["C", "2a", 0.3235, 0.787, 0.268], ["C", "2a", 0.3573, 0.8106, 0.3815], ["C", "2a", 0.3704, 0.1847, 0.2787], ["C", "2a", 0.4094, 0.0841, 0.0364], ["C", "2a", 0.4265, 0.0884, 0.9361], ["P", "2a", 0.1909, 0.9865, 0.4271], ["H", "2a", 0.0578, 0.4018, 0.1503], ["H", "2a", 0.0243, 0.054, 0.5842], ["H", "2a", 0.0862, 0.3891, 0.9735], ["H", "2a", 0.1056, 0.3123, 0.6464], ["H", "2a", 0.1223, 0.6601, 0.766], ["H", "2a", 0.1582, 0.8076, 0.5798], ["H", "2a", 0.1869, 0.4391, 0.807], ["H", "2a", 0.1899, 0.5292, 0.6143], ["H", "2a", 0.1793, 0.2996, 0.3875], ["H", "2a", 0.2101, 0.676, 0.2474], ["H", "2a", 0.27, 0.0256, 0.7898], ["H", "2a", 0.3239, 0.6849, 0.4187], ["H", "2a", 0.3493, 0.0239, 0.6083], ["H", "2a", 0.3527, 0.3177, 0.2436], ["H", "2a", 0.441, 0.2336, 0.4373], ["H", "2a", 0.477, 0.7482, 0.2437], ["H", "2a", 0.4285, 0.6433, 0.0885], ["H", "2a", 0.4585, 0.6383, 0.9122], ["H", "2a", 0.4572, 0.6531, 0.7158], ["H", "2a", 0.5254, 0.8455, 0.4073]], "relaxed_in": "r²SCAN+rVV10", "before_relaxation": {"source": "a measured one from the Crystallography Open Database", "space_group": "P2_1", "cell": {"a": 6.363, "b": 7.648, "c": 13.684, "beta": 97.06}, "sites": [["Si", "2a", 0.2078, 0, 0.2078], ["B", "2a", 0.1838, 0.967, 0.5677], ["C", "2a", 0.0633, 0.945, 0.0033], ["C", "2a", 0.0669, 0.459, 0.647], ["C", "2a", 0.0669, 0.514, 0.7564], ["C", "2a", 0.0815, 0.953, 0.9031], ["C", "2a", 0.223, 0.011, 0.0725], ["C", "2a", 0.258, 0.024, 0.8707], ["C", "2a", 0.3019, 0.185, 0.3854], ["C", "2a", 0.3176, 0.793, 0.2668], ["C", "2a", 0.3498, 0.812, 0.3814], ["C", "2a", 0.3604, 0.178, 0.2788], ["C", "2a", 0.4001, 0.085, 0.0377], ["C", "2a", 0.4197, 0.09, 0.9381], ["P", "2a", 0.1901, 0.983, 0.4279], ["H", "2a", 0.0296, 0.4089, 0.1456], ["H", "2a", 0.032, 0.048, 0.585], ["H", "2a", 0.0607, 0.392, 0.9764], ["H", "2a", 0.1087, 0.337, 0.6463], ["H", "2a", 0.1182, 0.6307, 0.7635], ["H", "2a", 0.153, 0.827, 0.584], ["H", "2a", 0.1609, 0.439, 0.7973], ["H", "2a", 0.1689, 0.5256, 0.6187], ["H", "2a", 0.1987, 0.2736, 0.3877], ["H", "2a", 0.2224, 0.6984, 0.2488], ["H", "2a", 0.2704, 0.0278, 0.8016], ["H", "2a", 0.3154, 0.7026, 0.4095], ["H", "2a", 0.33, 0.011, 0.601], ["H", "2a", 0.33, 0.2867, 0.2478], ["H", "2a", 0.4244, 0.2112, 0.4286], ["H", "2a", 0.4504, 0.7671, 0.2443], ["H", "2a", 0.4572, 0.6383, 0.0859], ["H", "2a", 0.4882, 0.6331, 0.9162], ["H", "2a", 0.4906, 0.6548, 0.7183], ["H", "2a", 0.4951, 0.8371, 0.4017]]}}, "measured": ["Measured at 120 K: a = 6.363 Å, b = 7.648 Å, c = 13.684 Å and β = 97.06° (Ochida et al., Organometallics, 2008; COD 4072075). The relaxed volume is 5.3% smaller. In the measured cell, the relaxed fractional coordinates put every atom but H within 0.08 Å of its measured place, and every H within 0.28 Å. A measured place of H is often rough, above all where it was found with X-rays, which hardly see H and put it too near the atom that it is bonded to."], "notes_on_the_results": {"notes": ["DFT reaches this structure both by itself and after a learned potential has taken the relaxation's first steps. No distortion of lower symmetry was looked for, except any that an order of spins or orbitals brings, so the crystal may be unstable against one.", "Its volume ends 5% smaller than in the measured structure from which it began. The calculation leaves out thermal and zero-point expansion.", "The strongest bonds, judged by their lengths, form separate SiBC₁₂PH₂₀ groups, and the shortest contact between those is H–H at 2.12 Å. Between atoms other than H it is C–C at 3.68 Å.", "The formation energy is relative to diamond Si, α-rhombohedral B, graphite, black P (measured enthalpies usually start from red P or else from white P, which lies higher) and H₂ molecules.", "No moments survive from a start with parallel spins.", "The band gap is direct, at the zone-boundary point k = (0, 0, 0.5). The conduction bands are as low at Γ, to within 0.01 eV. Here k is in the reciprocal axes of the conventional cell."]}, "run_times": {"relaxation_and_ground_state": ["The learned potential PET-MAD, first guess at the structure, which DFT may not use (70 atoms): 46 s on 4 vCPUs (AMD EPYC).", "r²SCAN+rVV10 single point, 2 runs (70 atoms, 18 k-points, spin-polarised): 23 to 25 s each on 16 vCPUs (AMD EPYC).", "r²SCAN+rVV10 relaxation, 4 runs (70 atoms): from 14 s (12 k-points, 3 steps) to 53 s (18 k-points, 12 steps) on 16 vCPUs (AMD EPYC), summing to 2.0 min.", "r²SCAN+rVV10 single point with band energies, 2 runs (70 atoms, 16 k-points): 21 s (bands at 22 k-points) and 30 s (bands at 56 k-points) on 16 vCPUs (AMD EPYC).", "Together these used 61 vCPU-minutes."]}}